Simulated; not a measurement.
{"formula": "NaInP2O7", "space_group": "P2_1/c", "property": "dielectric response", "method": {"name": "r²SCAN perturbation theory, at 0 K", "program": "dft", "known_error": "In our tests against measurements, in r²SCAN, electronic permittivities of main-group and closed-shell compounds were typically 4% too high (65 crystals), and static ones under 20 were 4% off (85, mostly measured at room temperature)."}, "notes": ["The indices and the reflectance, at normal incidence, hold well below the gap and above the vibrations, and the polarisability is by Clausius and Mossotti's relation. A single permittivity is a mean over directions, and the single index and the reflectance follow from the mean electronic permittivity. The principal indices are listed lowest first, and the birefringence is their spread.", "Tensors have x along a and y in the plane of a and b, and a Born tensor is that of the atom at its site's listed position, with a row for each direction of the field. An element's sites are numbered in the structure's order.", "The listed frequencies are harmonic, at Γ and transverse, with each degenerate set given once. Stability away from Γ wasn't calculated.", "The remaining notes are on the crystal's structure and ground state.", "The gap in r²SCAN is typically 20 to 30% too narrow, by our tests."], "values": {"static_permittivity": 7.28, "electronic_permittivity": 2.61, "ionic_permittivity": 4.67, "refractive_index": 1.62, "principal_refractive_indices": [1.604, 1.615, 1.629], "birefringence": 0.025, "reflectance_below_the_gap": 0.055, "electronic_polarisability_Å3_per_formula_unit": 11.7, "static_permittivity_tensor": [[6.4, 0, 0.4], [0, 8.01, 0], [0.4, 0, 7.43]], "electronic_permittivity_tensor": [[2.57, 0, -0.01], [0, 2.61, 0], [-0.01, 0, 2.65]], "born_charges_e": [{"site": "Na", "mean": 1.16, "tensor": [[1.16, 0.01, -0.04], [0, 1.19, -0.02], [-0.04, 0.07, 1.13]]}, {"site": "In", "mean": 3.47, "tensor": [[3.24, 0.03, -0.05], [0.01, 3.45, -0.46], [0.11, 0.27, 3.7]]}, {"site": "P1", "mean": 3.54, "tensor": [[3.57, 0.53, 0.01], [0.44, 3.42, -0.38], [-0.01, -0.11, 3.61]]}, {"site": "P2", "mean": 3.53, "tensor": [[3.58, -0.3, 0.2], [-0.27, 3.49, 0.38], [-0.24, -0.02, 3.52]]}, {"site": "O1", "mean": -1.7, "tensor": [[-1.81, -0.79, -0.71], [-0.52, -1.66, -0.54], [-0.47, -0.51, -1.62]]}, {"site": "O2", "mean": -1.64, "tensor": [[-1.35, 0.23, 0.15], [0.18, -2.1, -0.63], [0.15, -0.59, -1.47]]}, {"site": "O3", "mean": -1.64, "tensor": [[-1.1, -0.15, 0.39], [-0.15, -1.36, 0.43], [0.3, 0.36, -2.44]]}, {"site": "O4", "mean": -1.65, "tensor": [[-1.04, -0.01, -0.24], [-0.02, -1.5, -0.56], [-0.12, -0.43, -2.4]]}, {"site": "O5", "mean": -1.71, "tensor": [[-1.81, -0.85, 0.55], [-0.77, -1.85, 0.52], [0.56, 0.46, -1.46]]}, {"site": "O6", "mean": -1.77, "tensor": [[-3.14, -0.21, -0.07], [-0.37, -1.18, -0.05], [-0.04, -0.01, -1.01]]}, {"site": "O7", "mean": -1.59, "tensor": [[-1.3, 0.2, -0.19], [0.21, -1.89, 0.53], [-0.18, 0.53, -1.57]]}], "infrared_active_frequencies_cm-1": [76, 82, 86, 87, 115, 125, 128, 137, 141, 152, 156, 159, 160, 174, 176, 180, 191, 198, 200, 216, 216, 239, 249, 259, 260, 298, 319, 333, 340, 358, 368, 394, 404, 423, 429, 479, 482, 510, 512, 528, 532, 547, 552, 583, 584, 608, 612, 718, 720, 922, 940, 1023, 1023, 1035, 1042, 1080, 1086, 1112, 1121, 1165, 1168, 1216, 1246], "permittivity_that_each_adds": [0.21, 0.05, 0.61, 0.05, 0.02, 0.12, 0.01, 0.01, 0.1, 0.42, 0.04, 0.55, 0.11, 0.01, 0.26, 0.04, 0.0, 0.29, 0.0, 0.05, 0.11, 0.15, 0.03, 0.06, 0.09, 0.13, 0.05, 0.02, 0.0, 0.04, 0.03, 0.01, 0.02, 0.01, 0.02, 0.01, 0.0, 0.15, 0.01, 0.0, 0.04, 0.05, 0.0, 0.03, 0.03, 0.03, 0.01, 0.02, 0.01, 0.14, 0.01, 0.0, 0.02, 0.06, 0.0, 0.04, 0.02, 0.14, 0.05, 0.02, 0.03, 0.02, 0.01], "other_optical_frequencies_cm-1": [63, 77, 78, 86, 86, 102, 106, 113, 129, 134, 144, 146, 150, 155, 159, 161, 171, 172, 179, 189, 191, 199, 217, 218, 243, 251, 260, 275, 293, 331, 341, 345, 365, 374, 395, 406, 434, 437, 479, 483, 513, 513, 522, 530, 551, 555, 577, 594, 615, 618, 728, 734, 923, 937, 1018, 1019, 1057, 1061, 1074, 1090, 1090, 1123, 1142, 1157, 1186, 1249], "highest_polar_longitudinal_frequency_cm-1": 1268}, "structure": {"cell": {"a": 7.51, "b": 8.166, "c": 9.863, "beta": 112.19}, "sites": [["Na", "4e", 0.2163, 0.0199, 0.215], ["In", "4e", 0.2458, 0.0037, 0.7498], ["P", "4e", 0.1727, 0.7169, 0.9532], ["P", "4e", 0.4253, 0.2481, 0.0386], ["O", "4e", 0.0405, 0.5881, 0.8573], ["O", "4e", 0.1237, 0.609, 0.3937], ["O", "4e", 0.2, 0.7134, 0.1138], ["O", "4e", 0.3216, 0.2246, 0.8747], ["O", "4e", 0.3233, 0.1284, 0.5954], ["O", "4e", 0.371, 0.6661, 0.9356], ["O", "4e", 0.4686, 0.0885, 0.1259]], "relaxed_in": "r²SCAN", "starting_structure": "a measured one from the Crystallography Open Database"}, "ground_state": {"method": "r²SCAN", "program": "dft", "energy_above_hull_meV_per_atom": 0, "magnetic_order": "none"}, "notes_on_the_results": {"notes": ["Of the 4.67 that the ions add to the mean permittivity, 0.61 comes from the vibration at 86 cm⁻¹ (kinetic energy 95% Na), 0.55 from that at 159 cm⁻¹ (58% O, 24% In and 13% Na) and 0.42 from that at 152 cm⁻¹ (48% O, 28% In and 17% Na). The lowest vibration that adds 0.1 or more is at 76 cm⁻¹ (75% Na and 15% In), and adds 0.21. The polar vibrations' mean frequency, weighted by what each adds and taken over inverse squares, is 144 cm⁻¹.", "The lowest optical vibration's kinetic energy is 59% O, 21% In and 10% P, and the highest one's 61% O and 39% P.", "The structure's symmetry forbids piezoelectricity."]}, "run_times": {"this_property": ["r²SCAN DFPT Γ-point phonons, permittivity and Born charges with their ground state (44 atoms, 3×3×3 k-mesh, further k-points of its own for the field's response): 5.3 min on 16 vCPUs (Intel Xeon)."]}}